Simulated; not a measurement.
{"formula": "Zr3Sn2S8", "space_group": "C2/m", "property": "spin–orbit splittings at the band edges", "method": {"name": "r²SCAN with spin–orbit coupling", "program": "dft", "known_error": "In our tests on 11 semiconductors with no atom heavier than tellurium, r²SCAN's split-off energies were typically 5% under the measured ones (in Carrier and Wei, arXiv:cond-mat/0403409), while its gaps are usually too narrow, and its spin splittings have had only one test against measurement (Sakano et al., arXiv:1205.3005)."}, "notes": ["The bands, and so the gap, were made self-consistent with spin–orbit coupling, with no atom moved.", "The crystal has an inversion, which with time reversal keeps every level twofold, so no band's spins are split.", "Coordinates of k are in the reciprocal axes of the conventional cell."], "caution": "The crystal's structure or ground state is in some doubt; see the notes after the results.", "values": {"r²SCAN_gap_without_the_coupling_eV": 0.66, "r²SCAN_gap_with_the_coupling_eV": 0.66, "valence_top_at": "near k = (1, 0.25, 0)", "conduction_bottom_at": "Γ", "valence_spin_splitting_meV": 0, "valence_spin_splitting_coefficient_α_eV_Å": 0, "conduction_spin_splitting_meV": 0, "conduction_spin_splitting_coefficient_α_eV_Å": 0}, "structure": {"cell": {"a": 13.908, "b": 7.414, "c": 6.462, "beta": 107.97}, "sites": [["Zr", "2a", 0, 0, 0], ["Zr", "4h", 0, 0.2597, 0.5], ["Sn", "4i", 0.272, 0, 0.8459], ["S", "4i", 0.1067, 0, 0.4004], ["S", "4i", 0.3849, 0, 0.5569], ["S", "8j", 0.1118, 0.2363, 0.8998]], "relaxed_in": "r²SCAN+rVV10", "starting_structure": "a calculated one from the Alexandria database"}, "ground_state": {"method": "r²SCAN+rVV10", "program": "dft", "energy_above_hull_meV_per_atom": 64, "magnetic_order": "none"}, "notes_on_the_results": {"notes": ["Without the coupling, neither edge is a threefold level that lies clear of the other bands, so no split-off energy is given.", "The remaining notes are on the crystal's structure and ground state.", "At its size, the gap in r²SCAN+rVV10 is typically 20 to 40% too narrow, by our tests, and can be under half the real one."]}, "run_times": {"this_property": ["r²SCAN single point, 2 runs (13 atoms): 7 s (32 k-points) and 13 s (135 k-points) on 4 vCPUs (AMD EPYC).", "r²SCAN single point with band energies, 2 runs (13 atoms, 75 k-points): 9 s (bands at 34 k-points) and 13 s (bands at 115 k-points) on 16 vCPUs (AMD EPYC).", "r²SCAN single point with band energies, 2 runs (13 atoms, 75 k-points, bands at 15 k-points): 12 to 14 s each on 4 vCPUs (AMD EPYC).", "r²SCAN+SOC single point with band energies (13 atoms, 48 k-points, with a search for the band edges over many further k-points): 21 s on 16 vCPUs (AMD EPYC).", "Together these used 15 vCPU-minutes."]}}